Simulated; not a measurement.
{"formula": "NaLaMgTeO6", "space_group": "P2_1/m", "property": "phonon spectrum", "method": {"name": "harmonic phonons by finite displacements in r²SCAN", "program": "Our DFT code for the forces and phonopy 4.13 for the interpolation, with our own scripts for the force constants and sums", "known_error": "In our tests of r²SCAN, 11 of 136 crystals with a measured structure had an imaginary mode, and in 7 crystals whose lowest mode was at 20i to 73i cm⁻¹, VASP's lay within 9 cm⁻¹ of it."}, "notes": ["The force constants are from frozen waves at 8 distinct wavevectors, on a superlattice that is at least 11 Å across.", "The LO–TO splitting is from Born charges and ε∞ found by perturbation theory in our DFT code with r²SCAN.", "The optical frequencies at Γ are without the shift of the longitudinal modes.", "The zone's boundary is listed only where a wave doubles the cell.", "The dispersion's lines are in the reciprocal axes of the conventional cell, and run from Γ up to the wave that doubles the primitive cell. A point with * is interpolated, which is least sure for the lowest branches, and can make a real mode imaginary. At ζ = 0 the longitudinal modes have their shift for that direction.", "A negative frequency is an imaginary one.", "Wavevectors q are in the reciprocal axes of the conventional cell.", "The values leave out spin–orbit coupling.", "The remaining notes are on the crystal's structure and ground state.", "The gap in r²SCAN is typically 20 to 30% too narrow, by our tests."], "caution": "Some of these results are doubtful; see the notes after them.", "values": {"has_imaginary_modes": true, "most_imaginary_frequency_cm-1": -78, "most_imaginary_at": "q = (0, 0, 1/2)", "highest_frequency_cm-1": 862, "optical_frequencies_at_gamma_cm-1": [-76, -55, 42, 78, 95, 97, 126, 128, 129, 130, 136, 141, 143, 151, 165, 165, 180, 183, 188, 207, 240, 255, 259, 290, 304, 307, 313, 318, 320, 324, 327, 335, 346, 371, 377, 378, 399, 416, 424, 427, 432, 438, 456, 485, 514, 527, 588, 589, 609, 682, 685, 689, 691, 746, 765, 805, 811], "highest_longitudinal_frequency_at_gamma_cm-1": 861, "frequencies_at_zone_boundary_cm-1": {"q = (0, 0, 1/2)": [-78, -54, 54, 58, 61, 92, 95, 99, 108, 118, 126, 130, 130, 131, 137, 152, 152, 163, 164, 170, 184, 185, 220, 245, 248, 270, 291, 303, 303, 317, 318, 321, 325, 326, 332, 358, 380, 387, 396, 407, 412, 422, 428, 438, 451, 482, 500, 510, 533, 588, 589, 636, 682, 688, 690, 691, 739, 768, 808, 862], "q = (1/2, 0, 0)": [53, 71, 84, 85, 88, 95, 95, 104, 106, 113, 117, 124, 129, 130, 139, 149, 157, 162, 169, 176, 187, 191, 212, 250, 259, 260, 283, 302, 306, 315, 325, 329, 330, 333, 335, 361, 373, 374, 375, 397, 412, 415, 429, 436, 441, 481, 530, 533, 559, 565, 614, 615, 675, 676, 704, 729, 750, 788, 809, 812], "q = (1/2, 0, 1/2)": [54, 70, 80, 83, 88, 89, 99, 101, 111, 114, 121, 122, 125, 127, 136, 143, 145, 157, 160, 169, 194, 201, 227, 251, 252, 254, 305, 310, 311, 314, 324, 327, 327, 332, 355, 356, 372, 374, 380, 398, 400, 408, 414, 422, 459, 484, 520, 532, 560, 566, 613, 616, 675, 676, 698, 728, 740, 780, 818, 825], "q = (0, 1/2, 1/2)": [76, 76, 91, 91, 98, 98, 107, 107, 117, 117, 128, 128, 139, 139, 154, 154, 166, 166, 172, 172, 196, 196, 233, 233, 283, 283, 292, 292, 318, 318, 322, 322, 329, 329, 338, 338, 383, 383, 397, 397, 409, 409, 438, 438, 466, 466, 494, 494, 555, 555, 640, 640, 652, 652, 723, 723, 761, 761, 821, 821], "q = (1/2, 1/2, 0)": [84, 84, 93, 93, 100, 100, 111, 111, 122, 122, 124, 124, 146, 146, 152, 152, 176, 176, 187, 187, 215, 215, 232, 232, 273, 273, 280, 280, 299, 299, 308, 308, 329, 329, 340, 340, 385, 385, 394, 394, 422, 422, 429, 429, 471, 471, 521, 521, 547, 547, 670, 670, 676, 676, 726, 726, 744, 744, 805, 805], "q = (0, 1/2, 0)": [85, 85, 89, 89, 100, 100, 112, 112, 124, 124, 129, 129, 146, 146, 155, 155, 166, 166, 174, 174, 179, 179, 232, 232, 280, 280, 292, 292, 308, 308, 326, 326, 332, 332, 335, 335, 384, 384, 396, 396, 417, 417, 426, 426, 475, 475, 496, 496, 554, 554, 641, 641, 652, 652, 729, 729, 767, 767, 809, 809], "q = (1/2, 1/2, 1/2)": [92, 92, 96, 96, 107, 107, 110, 110, 121, 121, 125, 125, 149, 149, 155, 155, 162, 162, 177, 177, 216, 216, 243, 243, 268, 268, 280, 280, 300, 300, 316, 316, 328, 328, 361, 361, 382, 382, 385, 385, 413, 413, 433, 433, 462, 462, 520, 520, 553, 553, 664, 664, 677, 677, 718, 718, 748, 748, 811, 811]}, "dispersion_cm-1": {"(ζ, 0, 0)": {"ζ = 0": [-76, -55, 0, 0, 0, 42, 78, 95, 97, 126, 128, 129, 130, 136, 142, 143, 151, 165, 180, 182, 188, 202, 207, 240, 255, 259, 290, 304, 313, 314, 318, 320, 327, 335, 339, 358, 372, 377, 378, 416, 424, 427, 428, 438, 456, 483, 514, 527, 527, 588, 589, 611, 682, 689, 691, 731, 746, 790, 805, 813], "ζ = 1/4*": [-16, 34, 54, 55, 66, 82, 89, 98, 102, 120, 122, 125, 131, 133, 141, 155, 156, 157, 163, 179, 181, 192, 215, 245, 255, 263, 285, 304, 314, 315, 320, 323, 325, 332, 351, 356, 370, 370, 387, 403, 420, 421, 429, 436, 443, 490, 513, 535, 538, 592, 599, 601, 683, 685, 694, 731, 748, 789, 807, 812], "ζ = 1/2": [53, 71, 84, 85, 88, 95, 95, 104, 106, 113, 117, 124, 129, 130, 139, 149, 157, 162, 169, 176, 187, 191, 212, 250, 259, 260, 283, 302, 306, 315, 325, 329, 330, 333, 335, 361, 373, 374, 375, 397, 412, 415, 429, 436, 441, 481, 530, 533, 559, 565, 614, 615, 675, 676, 704, 729, 750, 788, 809, 812]}, "(0, ζ, 0)": {"ζ = 0": [-76, -48, 0, 0, 0, 42, 95, 97, 106, 126, 128, 129, 130, 136, 141, 151, 165, 165, 173, 180, 183, 195, 207, 240, 255, 259, 291, 304, 307, 313, 318, 324, 327, 335, 346, 359, 371, 378, 399, 416, 424, 427, 432, 438, 456, 479, 485, 514, 527, 588, 592, 609, 682, 685, 691, 746, 765, 767, 805, 811], "ζ = 1/4*": [47, 52, 61, 66, 87, 95, 97, 106, 120, 123, 123, 127, 130, 130, 141, 157, 167, 169, 170, 178, 181, 183, 218, 238, 266, 268, 296, 299, 300, 315, 318, 325, 326, 334, 348, 352, 374, 381, 399, 404, 417, 420, 432, 444, 450, 483, 490, 507, 534, 583, 610, 611, 673, 676, 707, 742, 766, 768, 806, 811], "ζ = 1/2": [85, 85, 89, 89, 100, 100, 112, 112, 124, 124, 129, 129, 146, 146, 155, 155, 166, 166, 174, 174, 179, 179, 232, 232, 280, 280, 292, 292, 308, 308, 326, 326, 332, 332, 335, 335, 384, 384, 396, 396, 417, 417, 426, 426, 475, 475, 496, 496, 554, 554, 641, 641, 652, 652, 729, 729, 767, 767, 809, 809]}, "(0, 0, ζ)": {"ζ = 0": [-76, -55, 0, 0, 0, 42, 78, 95, 97, 128, 129, 130, 135, 136, 143, 151, 164, 165, 178, 180, 188, 189, 207, 244, 255, 259, 290, 304, 307, 313, 318, 320, 327, 327, 335, 368, 377, 378, 399, 408, 416, 424, 427, 438, 456, 484, 496, 514, 527, 588, 589, 637, 682, 688, 689, 691, 746, 765, 805, 861], "ζ = 1/4*": [-77, -55, 35, 37, 57, 61, 85, 97, 98, 122, 126, 130, 133, 134, 138, 158, 160, 164, 174, 174, 182, 186, 220, 237, 249, 266, 291, 304, 307, 315, 318, 320, 324, 330, 331, 365, 379, 382, 397, 407, 414, 423, 428, 438, 453, 483, 498, 512, 530, 588, 589, 637, 682, 688, 689, 691, 742, 767, 807, 861], "ζ = 1/2": [-78, -54, 54, 58, 61, 92, 95, 99, 108, 118, 126, 130, 130, 131, 137, 152, 152, 163, 164, 170, 184, 185, 220, 245, 248, 270, 291, 303, 303, 317, 318, 321, 325, 326, 332, 358, 380, 387, 396, 407, 412, 422, 428, 438, 451, 482, 500, 510, 533, 588, 589, 636, 682, 688, 690, 691, 739, 768, 808, 862]}}, "density_of_states": {"bin_width_cm-1": 50, "percent_of_modes": [1, 9, 15, 11, 4, 6, 12, 7, 8, 3, 4, 2, 3, 4, 4, 2, 3, 0], "percent_imaginary": 0.4}, "mean_frequency_cm-1": null, "zero_point_energy_meV_per_atom": null, "vibrational_entropy_J_per_K_mol_atoms": null, "isochoric_heat_capacity_J_per_K_mol_atoms": null}, "structure": {"cell": {"a": 5.569, "b": 5.542, "c": 7.86, "beta": 90.29}, "sites": [["Na", "2e", 0.2364, 0.25, 0.4993], ["La", "2e", 0.2451, 0.25, 0.0012], ["Mg", "2e", 0.7484, 0.25, 0.2682], ["Te", "2e", 0.7445, 0.25, 0.7434], ["O", "2e", 0.6695, 0.25, 0.5132], ["O", "2e", 0.8069, 0.25, 0.9931], ["O", "4f", 0.0162, 0.5051, 0.2662], ["O", "4f", 0.4951, 0.509, 0.2008]], "relaxed_in": "r²SCAN", "starting_structure": "a calculated one from the Materials Project"}, "ground_state": {"method": "r²SCAN", "program": "our DFT code", "energy_above_hull_meV_per_atom": 0, "magnetic_order": "none"}, "notes_on_the_results": {"notes": ["There are imaginary modes at 2 of the 8 wavevectors that were calculated. The lowest calculated mode is 78i cm⁻¹ at q = (0, 0, 1/2). It has 94% of its kinetic energy on O. O moves furthest. So the crystal would distort at 0 K, unless zero-point motion prevents it. Heat can make such a structure stable, which harmonic phonons can't show.", "The sums over the modes don't count as values, since they need every mode to be real. With every imaginary mode, which is 0.3% of all, taken as a real one of the same size, the sums over the zone give a mean frequency of 342 cm⁻¹, a zero-point energy of 63.5 meV per atom, and at 298 K an entropy of 21.5 and a heat capacity of 19.4 J/(K·mol of atoms). The lowest gap in the spectrum runs from 790 to 805 cm⁻¹."]}, "run_times": {"this_property": ["Our DFT code, r²SCAN single point, 37 runs (20 atoms, 32 k-points): 13 to 26 s each on 4 vCPUs (AMD EPYC), summing to 12 min.", "Our DFT code, r²SCAN single point, 114 runs (40 atoms, 16 k-points): 10 to 16 s each on 16 vCPUs (AMD EPYC), summing to 24 min.", "Our DFT code, r²SCAN DFPT permittivity and Born charges with their ground state (20 atoms, 36 k-points, further k-points of its own for the field's response): 30 s on 16 vCPUs (AMD EPYC).", "phonopy, phonon spectrum and thermal properties from given force constants (20 atoms): 15 s on 4 vCPUs (Intel Xeon).", "phonopy, phonon density of states from given force constants (20 atoms): 5 s on 4 vCPUs (Intel Xeon).", "phonopy, phonon dispersion from given force constants (20 atoms): 2 s on 4 vCPUs (Intel Xeon).", "Together these used 7.4 vCPU-hours."]}}